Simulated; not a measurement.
{"title": "SF₄ breaking its S–F bond, on bare monoclinic HfO₂(-111)", "sort": "an etchant's dissociation", "process": "chemical etching, by neutral molecules or atoms in a vacuum, with no ions, light or solvent", "equation": "the surface + SF₄(g) → F (on 1 Hf) + SF₃ (on 2 Hf and 1 O)", "notation": "A star marks an atom that is bound to the rest of the solid, a dot a dangling bond, and (g) one molecule or atom in the gas.", "surface": "bare monoclinic HfO₂(-111).", "molecules": ["SF₄, sulfur tetrafluoride"], "series": [{"series": "A molecule breaks one of its bonds on a bare surface (the surface: bare monoclinic HfO₂(-111))", "what_changes": "the etchant", "here": "SF₄"}, {"series": "A molecule breaks one of its bonds on a bare surface (the etchant: SF₄)", "what_changes": "the surface and its site", "here": "bare monoclinic HfO₂(-111)"}], "method": {"slab": "The slab was cut from the bulk crystal, with 3 trilayers, of which the lowest is held. Its back is bare and relaxed. For this record DFT relaxed all but the 36 held atoms of the slab's 108 (Hf₃₆O₇₂), in a periodic cell of 11.87 by 12.09 Å at 114° (1.31 nm²) that is 25 Å high.", "dft": "Plane-wave PAW DFT, with a cutoff of 570 eV (around which the plane waves fade out), the Γ point alone, Gaussian smearing of 0.01 eV and a dipole correction. Each gas is one molecule in a box, at the same cutoff. Structures were converged on r²SCAN+rVV10's own forces, to 0.03 eV/Å unless a doubt says otherwise, by our optimiser, in which a learned potential only chooses the next point. Each energy is then a single point with a search for lower electronic states, magnetic ones included. The values in HSE06-D3(BJ), rev-vdW-DF2, RPBE and ωB97M-V are such single points on r²SCAN+rVV10's structures, and not those methods' own minima or saddles. RPBE has no dispersion term, so can put a state that dispersion binds, as it does a large adsorbed molecule, far too high.", "search": "Paths were searched with the potential PET-MAD (PET-MAD-S 1.6, learned from r²SCAN without spin), with D3(BJ) added. From 16 choices of reacting atoms it relaxed 80 poses with the bonds half made, tried to climb from 16 of them to saddles, and drove the bonds from 10 other starts, and found 8 paths, repeats included. One of the lowest paths was then tried in DFT. A lower path, or another reaction altogether, may exist. Any barrier between the gas and the path's start wasn't searched for in DFT. Beside those counts, a second search from 40 new starts, with another learned potential, offered DFT two further paths. The lowest product was sought from poses of the whole gas, and then by 658 relaxations in another learned potential, with the fragments set down at random sites or as in like cases' products. DFT relaxed 4 of the forms that those searches gave. The times that are listed leave out those searches' runs on the potentials.", "zero_point_terms": "They are harmonic, from the vibrations of 14 atoms at and around the reacting bonds, with all the others held."}, "known_errors": ["This sort of step hasn't been checked against measurements. Where 17 saddles from the same search were set against experiments, mostly for small molecules on silicon and metals, r²SCAN+rVV10's energy from the gas was off by 0.38 eV on average (70% of their mean size), and too low in 16.", "In a random 44 steps with a whole barrier, a harder search from another seed moved that by a mean 0.04 eV (3%), and lowered no highest saddle by over 0.05 eV, but in two it found only a barrier 0.3 or 0.5 eV (5 or 48%) higher. Of eight with a partial or stray path, it lowered one by 1.05 eV (75% of those barriers' mean). Of 11 with no barrier, it gave a saddle in one. ", "Energies are electronic ones, extrapolated to no smearing, with no zero-point, thermal or entropy terms and no spin–orbit coupling. They hold for this slab and coverage, and the slab's size wasn't varied for this case."], "reacting_bonds": {"mechanism_searched": "One S–F bond parts. The halves were drawn towards open atoms of the surface, but are free to end anywhere, or to part further.", "site_and_mechanism": "with F drawn to Hf and S to O", "bonds_to_break": ["F110–S109"], "pairs_that_the_search_drew_together": ["Hf88–F110", "O101–S109"]}, "outcome": "No barrier was found along this path. DFT followed it downhill to the reacted state. It starts 0.24 eV below the reactants apart, with the gas's nearest atom 3.4 Å from one of the surface's.", "values": [{"quantity": "barrier from the path's start to its end", "definition": "No saddle was found, in r²SCAN+rVV10. The other methods didn't test that.", "eV": {"r²SCAN+rVV10": 0.0}}, {"quantity": "reaction energy", "definition": "The energy of the path's end less that of the reactants apart. It's negative where the step releases energy. The product is the minimum in which this path ends, and may not be the lowest.", "eV": {"r²SCAN+rVV10": -3.08, "HSE06-D3(BJ)": -2.86, "rev-vdW-DF2": -2.61, "RPBE": -1.43, "ωB97M-V": -2.91}, "agreement": "The slab's 4 methods with dispersion agree on the sign, and span 0.47 eV, or 15% of r²SCAN+rVV10's value. RPBE, without dispersion, has the same sign as r²SCAN+rVV10.", "zero_point_term_to_add_eV": {"r²SCAN+rVV10": 0.02}}], "notes": ["A separate search over sites and conformers found no product of this equation alone that lies more than 0.05 eV below this path's."], "states": {"about": "All of these are r²SCAN+rVV10's, unless a key names another method. An atom's number is its place in the cell, and a bonded neighbour is any atom within about 1.3 times the sum of the covalent radii, which at a saddle can be a mere contact. Energies count from the surface before the step, with any arriving gas far away. A slab's gap and edges are those of the whole thin slab at its k-points, surface states and underside included, so they aren't the material's own. Where a molecule has no bound empty level, its LUMO is a state of its box. The dipole is the whole cell's, and is positive where its positive end is on top.", "in_order": [{"state": "the surface before the step", "is": "a minimum", "bonded_neighbours_Å": {"Hf88": "O96 2.05, O67 2.09, O77 2.10, O101 2.11, O79 2.11, O86 2.13", "O101": "Hf88 2.11, Hf91 2.23, Hf98 2.25"}, "bader_charges_e": {"Hf88": 2.69, "O101": -1.39}, "gap_eV": {"r²SCAN+rVV10": 4.56, "HSE06-D3(BJ)": 5.67}, "band_edges_from_the_vacuum_eV": {"r²SCAN+rVV10": {"highest_filled": -6.86, "lowest_empty": -2.3}, "HSE06-D3(BJ)": {"highest_filled": -7.54, "lowest_empty": -1.87}}, "dipole_e_Å": 0.0}, {"state": "the arriving gas", "is": "a molecule of SF₄", "lengths_Å": {"F110–S109": 1.56}, "bonded_neighbours_Å": {"S109": "F110 1.56, F111 1.56, F113 1.66, F112 1.66", "F110": "S109 1.56"}, "bader_charges_e": {"S109": 2.69, "F110": -0.68}, "homo_lumo_gap_eV": {"r²SCAN+rVV10": 5.69, "HSE06-D3(BJ)": 7.04}}, {"state": "the path's start", "is": "no minimum, but the point from which DFT's free relaxation began, as the potential's search placed it", "energy_eV": -0.24, "lengths_Å": {"F110–S109": 1.57, "Hf88–F110": 3.63, "O101–S109": 3.4}}, {"state": "the path's end", "is": "a minimum", "energy_eV": -3.08, "lengths_Å": {"F110–S109": 3.13, "Hf88–F110": 1.92, "O101–S109": 1.52}, "bonded_neighbours_Å": {"Hf88": "F110 1.92, O96 1.99, O86 2.10, O77 2.11, O79 2.13, O67 2.25, O101 2.71", "O101": "S109 1.52, Hf91 2.28, Hf98 2.53, Hf88 2.71", "S109": "O101 1.52, F111 1.56, F112 1.81, F113 1.87, Hf98 3.05, Hf91 3.16", "F110": "Hf88 1.92"}, "bader_charges_e": {"Hf88": 2.74, "O101": -1.39, "S109": 2.52, "F110": -0.73, "sum over the atoms from the gas": -0.18}, "gap_eV": {"r²SCAN+rVV10": 4.49, "HSE06-D3(BJ)": 5.63}, "dipole_e_Å": -0.12, "other_bonds_since_the_reactants": "Hf91–S109, Hf91–F113, Hf98–S109 and Hf98–F112 formed, and Hf88–O101 parted"}]}, "structures": {"about": "Positions in Å of the reacting groups and the atoms that hold them, with the vacuum along +z. The minima and saddles are r²SCAN+rVV10's. The slab is periodic in its plane, so two bonded atoms may be printed a cell apart.", "the path's start": "O67 1.61 5.59 11.28; O77 3.21 7.24 12.63; O79 2.43 3.68 12.84; O86 0.87 7.47 13.64; Hf88 1.99 5.68 13.34; Hf91 4.45 3.22 13.62; O96 0.08 5.15 13.83; Hf98 5.07 7.15 13.88; O101 3.83 5.28 14.28; S109 2.91 5.21 17.55; F110 1.52 5.57 16.93; F111 2.53 5.13 19.07; F112 3.15 6.84 17.76; F113 2.48 3.61 17.41", "the path's end": "O67 1.62 5.59 11.26; O77 3.27 7.13 12.79; O79 2.56 3.79 12.98; O86 0.76 7.53 13.34; Hf88 1.85 5.73 13.50; Hf91 4.54 3.03 13.68; O96 -0.05 5.16 13.58; Hf98 5.16 7.35 13.90; O101 4.24 5.09 14.60; S109 4.83 5.16 16.00; F110 1.90 6.05 15.39; F111 3.60 4.92 16.94; F112 4.46 6.93 16.00; F113 4.99 3.30 15.88"}, "run_times": ["search for the step's paths with the learned potential PET-MAD and D3(BJ) (113 atoms): 771 s on 16 vCPUs (AMD EPYC).", "starts for a second search with the learned potential PET-MAD and D3(BJ) (113 atoms): 273 s on 8 vCPUs (Intel Xeon).", "searches for saddles and their ends with a learned potential, and not DFT (113 atoms): 12 s on one shared H100.", "single points on a second search's paths with the learned potential PET-MAD and D3(BJ) (113 atoms): 170 s on 4 vCPUs (AMD EPYC).", "r²SCAN+rVV10 relaxation, with the learned potential PET-MAD choosing the steps, 7 runs (108 to 113 atoms): 39 to 158 s each on 16 vCPUs (AMD EPYC, Intel Xeon 6975P-C).", "r²SCAN+rVV10 single point, with a search for lower electronic states, 9 runs (108 to 113 atoms): 88 to 312 s each on 16 vCPUs (AMD EPYC, AMD EPYC 9755, Intel Xeon, Intel Xeon 6975P-C).", "r²SCAN+rVV10 relaxation of a molecule in the DFT code, with the learned potential PET-MAD choosing the steps (5 atoms): 26 s on 8 vCPUs (AMD EPYC).", "r²SCAN+rVV10 single point of a molecule in the DFT code, with a search for lower electronic states (5 atoms): 24 s on 8 vCPUs (AMD EPYC).", "r²SCAN+rVV10 search for saddles and their ends in the DFT code, with the learned potential PET-MAD choosing the steps (113 atoms): 264 s on 16 vCPUs (AMD EPYC).", "rev-vdW-DF2 single point of a molecule in the DFT code, with a search for lower electronic states (5 atoms): 17 s on 8 vCPUs (AMD EPYC).", "RPBE single point of a molecule in the DFT code, with a search for lower electronic states (5 atoms): 8 s on 8 vCPUs (AMD EPYC).", "HSE06-D3(BJ) single point of a molecule in the DFT code, with a search for lower electronic states (5 atoms): 17 s on 8 vCPUs (AMD EPYC).", "ωB97M-V single point of a molecule in the DFT code, with a search for lower electronic states (5 atoms): 55 s on 8 vCPUs (AMD EPYC).", "rev-vdW-DF2 single point, with a search for lower electronic states, 2 runs (108 to 113 atoms): 59 to 75 s each on 16 vCPUs (AMD EPYC).", "RPBE single point, with a search for lower electronic states, 2 runs (108 to 113 atoms): 45 to 67 s each on 16 vCPUs (AMD EPYC, Intel Xeon).", "HSE06-D3(BJ) single point, with a search for lower electronic states (108 atoms): 23 s on one H100.", "ωB97M-V single point, with a search for lower electronic states, 2 runs (108 to 113 atoms): 41 to 62 s each on one H200.", "HSE06-D3(BJ) single point, with a search for lower electronic states (113 atoms): 22 s on one H200.", "r²SCAN+rVV10 force constants by finite differences in the DFT code, 2 runs (108 to 113 atoms): 1,134 to 1,236 s each on 16 vCPUs (AMD EPYC, Intel Xeon).", "r²SCAN+rVV10 force constants by finite differences in the DFT code (5 atoms): 89 s on 8 vCPUs (AMD EPYC)."]}